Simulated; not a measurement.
{"material": "amorphous Ge₄₉In₁₃Te₃₈", "family": "selector and phase-change alloys", "design": {"base": "Ge", "second": "Te", "second_percent": 38, "third": "In", "third_percent": 13, "fourth": null, "fourth_percent": 0}, "nominal_atomic_percent": {"Ge": 49.0, "In": 13.0, "Te": 38.0}, "method": "One cell of this glass, which learned potentials quenched from the melt and DFT then relaxed. One cell's values scatter about the glass's. The melts were cooled under a load, which was chosen to bring six trial glasses near their measured densities. So fast a quench leaves more disorder than a real glass has, and the composition may really crystallise or unmix. VASP then calculated the cells in r²SCAN+rVV10 at one k-point, without spin. A cell counts as relaxed if no force is over 0.15 eV/Å. A learned potential proposes how the ions follow a strain or a field, and directions in which it slides are pinned. That can leave one cell's modulus a fifth too high. The moduli are Voigt's averages, an upper bound. Neighbours are counted within 0.4 Å of the sum of their covalent radii but not across four-membered rings, and their means are over the atoms. The mean bond length averages each kind of bond's median. The formation energy is from the elements' crystals and molecules, whose runs had their own cutoff and k-meshes, with no correction. The electrons' responses are plain r²SCAN's. The spectrum is of independent electrons on a finer mesh, with the empty bands raised by HSE06's shift. Tauc's line is fitted where α is 100,000 to 400,000 per cm. The index is at 1550 nm, from that spectrum alone. The index leaves out the defects' absorption, below the Tauc gap or under 0.25 eV in r²SCAN. A nearly gapless cell's index can be a fifth from the others'.", "check_against_measurements": {"summary": "Against measurements on chalcogenide films and glasses, this method's mean error, and its root-mean-square error in a change, were: density 3% low and 4% (32 cases, and 1 with no value); Young's modulus 14% low and 20% (32 cases); index 7% high and 11% (18 cases); dielectric constant κ 4% high and 24% (8 cases, and 2 with no value); Tauc gap 22% low and 29% (27 cases). Over amorphous materials of all sorts, they were 1% high and 2% for 50 bond lengths, and 1% high and 13% for 53 coordination numbers. Between like materials the Tauc gap did no better than predicting no change. There were too few cases to judge dielectric constant κ. No formation energy or thermal conductivity was compared.", "properties": {"density": {"bar": "met", "least_change_taken_as_resolved": "10%"}, "Young's modulus": {"bar": "missed, with an error in a change of 20%, against a bar of 13% and 44% for predicting no change", "least_change_taken_as_resolved": "22%"}, "refractive index": {"bar": "missed, with an error in a change of 11%, against a bar of 3.5% and 22% for predicting no change", "least_change_taken_as_resolved": "13%"}, "mean bond length": {"bar": "missed, with an error in a change of 2.7% among films, against a bar of 2% and 22% for predicting no change", "least_change_taken_as_resolved": "4%"}, "mean coordination number": {"bar": "missed, with an error in a change of 13% (15% among films), against a bar of 10% and 69% for predicting no change", "least_change_taken_as_resolved": "17%"}}, "failed": {"Tauc gap, between like materials": "an error in a change of 29%, against a bar of 9% and 24% for predicting no change"}}, "atoms_in_the_cell": {"Ge": 50, "In": 14, "Te": 39}, "density_g_per_cm3": 5.546, "youngs_modulus_gpa": 35.178, "mean_coordination": 3.301, "mean_bond_length_angstrom": 2.682, "formation_energy_ev_per_atom": 0.012, "bulk_modulus_gpa": 25.723, "shear_modulus_gpa": 13.827, "failures": [], "structure_from_the_learned_potential": {"cubic_cell_side_angstrom": 14.553, "positions_angstrom": {"Ge": [[2.949, 1.302, 4.318], [10.961, 5.694, 12.098], [11.816, 13.182, 7.058], [8.156, 2.116, 2.118], [9.839, 3.67, 1.162], [9.751, 7.029, 13.835], [13.163, 5.764, 6.204], [6.056, 6.417, 4.419], [9.203, 10.73, 0.838], [5.915, 3.006, 2.565], [6.911, 6.759, 2.159], [5.787, 4.02, 4.758], [0.618, 4.639, 3.927], [10.395, 12.489, 2.349], [6.805, 9.016, 7.417], [7.627, 3.311, 6.15], [8.975, 5.282, 6.818], [0.04, 7.08, 4.644], [5.455, 6.117, 10.716], [0.135, 4.224, 12.006], [14.029, 8.456, 9.132], [2.883, 9.319, 5.829], [1.643, 9.146, 10.011], [5.221, 10.22, 5.911], [5.273, 8.232, 9.203], [2.483, 8.797, 12.289], [2.065, 6.002, 7.842], [7.777, 14.468, 0.972], [4.705, 4.264, 0.81], [3.046, 8.284, 8.138], [11.662, 2.703, 4.809], [8.76, 10.241, 8.327], [3.975, 2.277, 7.976], [2.48, 5.224, 5.495], [9.193, 6.038, 1.538], [10.616, 3.513, 13.301], [10.939, 5.092, 5.387], [7.109, 1.274, 13.439], [4.215, 10.474, 12.685], [2.995, 14.531, 8.92], [11.703, 11.67, 9.92], [3.747, 7.222, 4.723], [10.595, 6.719, 3.514], [13.812, 12.123, 8.421], [7.402, 9.165, 1.779], [4.892, 6.751, 0.562], [14.181, 6.104, 8.407], [4.271, 12.265, 14.447], [7.679, 7.23, 6.017], [3.753, 3.152, 5.699]], "In": [[8.201, 10.295, 11.021], [7.326, 3.91, 10.351], [9.237, 13.551, 9.89], [12.238, 10.936, 4.377], [6.058, 9.216, 14.051], [13.072, 0.526, 10.913], [14.395, 13.956, 2.602], [1.035, 2.122, 2.649], [3.01, 10.474, 1.557], [2.84, 13.43, 5.365], [14.324, 5.59, 1.314], [0.425, 11.804, 12.707], [7.369, 13.253, 3.839], [2.978, 1.062, 12.878]], "Te": [[9.423, 8.803, 4.739], [1.855, 13.534, 14.416], [12.89, 11.795, 1.453], [12.211, 14.311, 4.688], [12.319, 12.668, 12.295], [10.375, 14.456, 0.604], [13.155, 4.238, 9.809], [1.618, 11.743, 10.159], [1.396, 11.678, 3.725], [13.001, 2.282, 13.2], [14.13, 3.254, 6.018], [7.892, 11.868, 13.354], [1.306, 1.315, 10.609], [6.673, 1.94, 8.22], [13.323, 6.307, 13.125], [5.767, 10.608, 3.269], [14.288, 9.966, 6.982], [12.249, 3.262, 2.227], [8.913, 1.566, 4.651], [9.418, 5.509, 9.328], [11.454, 0.82, 8.593], [10.73, 8.734, 7.56], [4.823, 0.653, 2.591], [2.348, 3.185, 0.146], [7.622, 7.638, 12.236], [0.689, 9.389, 14.109], [11.783, 9.016, 10.403], [9.103, 12.482, 6.907], [9.152, 1.836, 11.787], [2.884, 7.542, 2.209], [3.368, 4.387, 9.511], [0.864, 14.246, 7.238], [12.831, 7.904, 2.806], [11.011, 9.264, 14.185], [5.394, 0.26, 11.718], [3.241, 6.316, 12.396], [5.334, 12.783, 6.496], [5.341, 10.698, 10.297], [6.506, 3.88, 13.484]]}}, "structure_relaxed_by_dft": {"cubic_cell_side_angstrom": 14.516, "positions_angstrom": {"Ge": [[2.864, 1.301, 4.288], [10.844, 5.609, 12.026], [11.71, 12.973, 6.796], [8.198, 2.074, 2.167], [9.878, 3.628, 1.224], [9.685, 6.973, 13.798], [13.099, 5.846, 6.141], [6.016, 6.374, 4.433], [9.21, 10.756, 0.955], [5.946, 2.944, 2.59], [6.901, 6.764, 2.204], [5.821, 3.966, 4.791], [0.602, 4.633, 3.949], [10.573, 12.483, 2.435], [6.766, 9.013, 7.376], [7.695, 3.316, 6.182], [9.017, 5.366, 6.842], [0.093, 7.107, 4.579], [5.525, 6.179, 10.655], [0.074, 4.238, 11.985], [13.972, 8.366, 9.229], [2.813, 9.264, 5.828], [1.652, 9.039, 10.061], [5.136, 10.22, 5.944], [5.24, 8.218, 9.156], [2.571, 8.748, 12.303], [2.015, 5.926, 7.81], [7.944, 14.324, 1.085], [4.781, 4.267, 0.826], [3.015, 8.201, 8.12], [11.632, 2.63, 4.908], [8.688, 10.381, 8.155], [3.945, 2.205, 7.955], [2.494, 5.177, 5.477], [9.158, 6.001, 1.558], [10.569, 3.426, 13.283], [10.907, 5.109, 5.292], [7.107, 1.104, 13.462], [4.234, 10.497, 12.645], [2.96, 14.44, 8.951], [11.695, 11.767, 9.559], [3.74, 7.188, 4.71], [10.565, 6.781, 3.499], [14.122, 11.925, 8.61], [7.392, 9.179, 1.812], [5.015, 6.746, 0.551], [14.077, 6.046, 8.39], [4.286, 12.332, 14.366], [7.669, 7.238, 5.978], [3.76, 3.099, 5.689]], "In": [[8.289, 10.463, 10.979], [7.286, 3.887, 10.481], [9.006, 13.587, 9.543], [12.37, 10.884, 4.455], [6.08, 9.263, 14.019], [12.938, 0.594, 10.8], [14.425, 13.864, 2.461], [0.911, 2.119, 2.616], [3.098, 10.468, 1.56], [2.769, 13.41, 5.395], [14.333, 5.73, 1.254], [0.134, 11.678, 12.851], [7.171, 13.363, 3.851], [2.87, 1.094, 12.846]], "Te": [[9.289, 8.87, 4.649], [1.791, 13.452, 14.337], [12.978, 11.618, 1.379], [12.298, 14.309, 4.526], [12.11, 12.647, 12.098], [10.514, 14.437, 0.632], [13.028, 4.155, 9.795], [1.632, 11.669, 10.361], [1.428, 11.609, 3.727], [12.967, 2.241, 13.181], [14.122, 3.269, 6.086], [7.841, 11.927, 13.445], [1.239, 1.355, 10.541], [6.635, 2.003, 8.284], [13.178, 6.393, 12.975], [5.798, 10.652, 3.334], [14.336, 9.838, 7.045], [12.267, 3.371, 2.322], [8.87, 1.411, 4.652], [9.361, 5.516, 9.429], [11.339, 0.775, 8.435], [10.658, 8.811, 7.38], [4.779, 0.578, 2.615], [2.369, 3.24, 0.152], [7.601, 7.686, 12.179], [0.759, 9.245, 14.151], [11.658, 9.109, 10.24], [8.961, 12.506, 6.54], [9.127, 1.705, 11.786], [2.957, 7.5, 2.151], [3.4, 4.344, 9.444], [0.689, 14.039, 7.3], [12.79, 7.992, 2.78], [10.904, 9.227, 14.154], [5.294, 0.236, 11.698], [3.284, 6.261, 12.229], [5.264, 12.803, 6.558], [5.343, 10.703, 10.238], [6.69, 3.763, 13.548]]}}, "run_times": ["melt and quench on a learned NEP in LAMMPS, and an anneal on PET-MAD-S 1.6, 6 runs (97 to 103 atoms): 997 to 1,131 s each on 4 vCPUs (AMD EPYC).", "r²SCAN+rVV10 relaxation in VASP, 6 runs (97 to 103 atoms): 614 to 1,138 s each on 16 vCPUs (AMD EPYC, Intel Xeon).", "r²SCAN response to a field in VASP, with no result, 3 runs: 54 to 154 s each on 16 vCPUs (AMD EPYC, Intel Xeon).", "r²SCAN+rVV10 elastic constants in VASP, 6 runs (97 to 103 atoms): 586 to 1,558 s each on 16 vCPUs (AMD EPYC, Intel Xeon).", "HSE06 levels in VASP, 4 runs (97 to 103 atoms): 143 to 205 s each on 16 vCPUs (AMD EPYC).", "r²SCAN optical spectrum in VASP, 4 runs (97 to 103 atoms): 513 to 1,023 s each on 16 vCPUs (AMD EPYC).", "r²SCAN response to a field in VASP (103 atoms): 2,571 s on 16 vCPUs (AMD EPYC).", "r²SCAN+rVV10 force constants in VASP (103 atoms): 570 s on 16 vCPUs (Intel Xeon)."]}